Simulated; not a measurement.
{"formula": "CrFe11Si4", "space_group": "R-3m", "property": "magnetic ground state among collinear orders", "method": {"name": "r²SCAN", "program": "dft", "known_error": "On metals of V to Ni other than oxides and halides in our tests, it told rightly whether a magnet has a net moment or is an antiferromagnet in 82 of 96, made strong magnets' net moments 14% too large on average, and gave moments to 13 of 22 that have no magnetic order. Its competing phases and elements may have used any of our builds. Put on one zero, their energies agreed within 0.13 meV per atom in nine of ten, but about one magnetic run in fifty ended in another state."}, "notes": ["The moments are spins alone, and a site's is that within a sphere whose radius is about 0.4 of its atom's shortest bond.", "A label such as Fe1 counts that element's sites, in the structure's order.", "r²SCAN puts the magnetic metals Cr, Fe and Co too low in energy beside many of their compounds, so one that has been made can seem unstable, most of all where that element is among its competing phases.", "Plain r²SCAN's moments in the antiferromagnetic metals that we tested were about right where the measured ones are large, but 1 to 2 μB too high where those are about 2 μB or less. Plain r²SCAN also gives moments, small or large, to many metals that have no magnetic order."], "caution": "Some of these results are doubtful; see the notes after them.", "structure": {"cell": {"a": 3.983, "c": 38.78}, "sites": [["Cr", "3a", 0, 0, 0], ["Fe", "3b", 0, 0, 0.5], ["Fe", "6c", 0, 0, 0.0615], ["Fe", "6c", 0, 0, 0.1877], ["Fe", "6c", 0, 0, 0.25], ["Fe", "6c", 0, 0, 0.3139], ["Fe", "6c", 0, 0, 0.4373], ["Si", "6c", 0, 0, 0.1249], ["Si", "6c", 0, 0, 0.3752]], "relaxed_in": "r²SCAN", "starting_structure": "a calculated one from the Materials Project"}, "values": {"magnetic_order": "antiferromagnetic", "kind_of_order_is_decided_in_this_method": true, "net_moment_μB_per_formula_unit": 0.0, "site_moments_μB": {"Fe1": [2.67, -2.67], "Fe2": [2.15, -2.15], "Fe3": [2.1, -2.1], "Fe4": [2.7, -2.7], "Fe5": [1.89, -1.89], "Fe6": [2.17, -2.17], "Si1": [0.09, -0.09], "Si2": [0.04, -0.04]}, "list_of_orders": [{"order": "the ground state's order (spins opposed in none of the Fe3–Fe4 pairs at 2.42 Å and all of the Fe5–Fe5 pairs at 2.75 Å)", "energy_meV_per_magnetic_atom": -43}, {"order": "spins opposed in none of the Cr–Fe2 pairs at 2.38 Å, none of the Fe3–Fe4 pairs at 2.42 Å, half of the Cr–Fe5 pairs at 2.42 Å and all of the Fe5–Fe5 pairs at 2.75 Å (0.8 μB on Cr)", "energy_meV_per_magnetic_atom": -16.9}, {"order": "parallel spins on Cr, Fe1, Fe2, Fe3, Fe4 and Fe6 with Fe5 opposed (1.7 μB on Cr)", "energy_meV_per_magnetic_atom": -13.6}, {"order": "parallel spins (0.5 μB on Cr)", "energy_meV_per_magnetic_atom": 0}, {"order": "Cr opposed to Fe (spins opposed in all of the Cr–Fe2 pairs at 2.38 Å, none of the Fe3–Fe4 pairs at 2.42 Å, all of the Cr–Fe5 pairs at 2.42 Å and none of the Fe5–Fe5 pairs at 2.75 Å) (1.2 μB on Cr)", "energy_meV_per_magnetic_atom": 0.8}]}, "ground_state": {"method": "r²SCAN", "program": "dft", "energy_above_hull_meV_per_atom": 44}, "notes_on_the_results": {"notes": ["By their coarse meshes of k-points, the list's energies can be several meV off.", "Spins are parallel out to 2.48 Å, and opposed in all of the Fe5–Fe5 pairs at 2.75 Å and in none of the Fe3–Fe6 pairs at 2.81 Å.", "This is the lowest state found from 91 collinear starts. The list's distances and energies, per Fe, are from rougher runs with fewer k-points, on one structure close to the final one. With the two compared states relaxed and with the full k-points, this state lies 22 meV per Fe below the state that parallel spins led to. Some spins of a parallel start turned over by themselves, so there is no relaxed parallel state to compare with. The list leaves out further states, from +31 up."]}}